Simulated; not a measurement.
{"formula": "Rb8As2Te", "space_group": "Immm", "property": "effective masses", "method": {"name": "r²SCAN+rVV10 without spin–orbit coupling or phonons, as the bare bands' conductivity masses, averaged over each edge's carriers at 300 K", "program": "The DFT code and BoltzTraP2 26.3.1", "known_error": "We have no test on bands as narrow as its holes', whose masses depend strongly on the functional, and whose real carriers often hop as small polarons, while in our tests the electrons' masses of 12 semiconductors were 8% off HSE06's."}, "notes": ["A carrier's mass is the harmonic mean over directions.", "The distance to the next band is the least at one k-point, among the states within 0.1 eV of the edge.", "Spin–orbit coupling on its heavy atoms can change the masses markedly.", "Coordinates of k are in the reciprocal axes of the conventional cell.", "The remaining notes are on the crystal's structure and ground state.", "Without spin–orbit coupling, a narrow gap in r²SCAN+rVV10 of a compound of Sb, Te, Hg or Tl can be too wide as well as too narrow."], "values": {"electron_mass_mₑ": 0.22, "electron_masses_by_direction_mₑ": {"along b": 0.21, "along a": 0.21, "along c": 0.23}, "electron_density_of_states_mass_mₑ": 0.21, "effective_density_of_conduction_states_at_300_K_per_cm3": 2.4e+18, "conduction_bottom_at": "Γ", "distance_to_the_next_conduction_band_eV": 1.05, "hole_mass_mₑ": 3.5, "hole_masses_by_direction_mₑ": {"along a": 2.1, "along b": 4.4, "along c": 6.1}, "hole_density_of_states_mass_mₑ": 4.7, "effective_density_of_valence_states_at_300_K_per_cm3": 2.5e+20, "valence_top_at": "near k = (0.4, 0, 1)", "distance_to_the_next_valence_band_eV": 0.0}, "structure": {"cell": {"a": 5.766, "b": 8.744, "c": 17.496}, "sites": [["Rb", "4g", 0, 0.2935, 0], ["Rb", "4i", 0, 0, 0.1699], ["Rb", "8l", 0, 0.2268, 0.3407], ["As", "4j", 0.5, 0, 0.318], ["Te", "2b", 0, 0.5, 0.5]], "relaxed_in": "r²SCAN+rVV10", "starting_structure": "a calculated one from the Alexandria database"}, "ground_state": {"method": "r²SCAN+rVV10", "program": "dft", "energy_above_hull_meV_per_atom": 0, "magnetic_order": "none"}, "run_times": {"this_property": ["r²SCAN+rVV10 single point with band energies, 6 runs (11 atoms, 48 k-points): from 7 s (bands at 59 k-points) to 33 s (bands at 320 k-points) on 16 vCPUs, summing to 1.8 min.", "r²SCAN+rVV10 single point with band energies (11 atoms, 48 k-points, bands at 1 k-point): 7 s on 4 vCPUs (AMD EPYC).", "BoltzTraP2, band interpolation and Boltzmann transport (11 atoms, 6 bands, 494 irreducible k-points): 10 s on 4 vCPUs (AMD EPYC).", "Together these used 30 vCPU-minutes."]}}